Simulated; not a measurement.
{"formula": "LiC3O3N3H3Cl", "space_group": "R3m", "property": "Pockels effect", "method": {"name": "r²SCAN perturbation theory for χ⁽²⁾, the Raman tensors and the Born charges, and r²SCAN+rVV10 finite displacements for the vibrations at Γ, in a clamped cell at 0 K and at low optical frequency", "program": "The DFT code, with our own scripts for combining those by Veithen, Gonze and Ghosez's formula", "known_error": "In our tests on ten bulk crystals with gaps over 1.5 eV in r²SCAN, a main entry was typically 16% from the measured one and 0.6 to 1.3 times it, but three or four times off against films of AlN and GaN, and other entries were rougher."}, "notes": ["r is in Voigt's notation, with x along a and z along c. Symmetry gives the entries that aren't listed, and all change sign in the inverted crystal.", "Each largest value is over all polarisations of the light and directions of the field. The field's sense, which isn't given, is the one that makes r positive, and its parts' signs follow that.", "A field E changes the refractive index n by −n³rE/2.", "The groups that contain hydrogen are held in one orientation here. In a real crystal such groups often turn or are disordered, which can average their share of the effect away.", "The remaining notes are on the crystal's structure and ground state.", "The gap in r²SCAN+rVV10 is typically 20 to 30% too narrow, by our tests."], "values": {"largest_r_pm_per_V": 0.64, "largest_n3r_pm_per_V": 2.5, "largest_n3r_over_the_permittivity_along_the_field_pm_per_V": 0.58, "of_the_largest_r": {"light_polarised": "at θ = 47° from z and φ = 30° from x", "field": "at θ = 65° from z and φ = −150° from x", "electrons_part_pm_per_V": -0.2, "ions_part_pm_per_V": 0.84, "clamped_permittivity_along_the_field": 4.59, "vibrations_that_give_most": [{"frequency_cm-1": 172, "part_pm_per_V": 0.96, "kinetic_energy": "75% on Cl and 13% on O"}, {"frequency_cm-1": 369, "part_pm_per_V": -0.27, "kinetic_energy": "52% on O and 45% on Li"}]}, "of_the_largest_n3r": {"light_polarised": "at θ = 59° from z and φ = 30° from x", "field": "at θ = 71° from z and φ = −150° from x", "refractive_index": 1.602, "r_pm_per_V": 0.61, "electrons_part_pm_per_V": -0.36, "ions_part_pm_per_V": 0.97, "vibrations_that_give_most": [{"frequency_cm-1": 172, "part_pm_per_V": 1.1, "kinetic_energy": "75% on Cl and 13% on O"}, {"frequency_cm-1": 369, "part_pm_per_V": -0.35, "kinetic_energy": "52% on O and 45% on Li"}]}, "of_the_largest_n3r_over_the_permittivity": {"light_polarised": "at θ = 53° from z and φ = 30° from x", "field": "at θ = 39° from z and φ = −150° from x", "refractive_index": 1.573, "r_pm_per_V": 0.55, "electrons_part_pm_per_V": -0.28, "ions_part_pm_per_V": 0.83, "clamped_permittivity_along_the_field": 3.68, "vibrations_that_give_most": [{"frequency_cm-1": 172, "part_pm_per_V": 0.71, "kinetic_energy": "75% on Cl and 13% on O"}, {"frequency_cm-1": 360, "part_pm_per_V": 0.31, "kinetic_energy": "90% on Li"}]}, "r_pm_per_V": {"r33": 0.48, "r51": -0.45, "r22": 0.24, "r13": 0.1}, "electrons_parts_pm_per_V": {"r33": -0.16, "r51": -0.26, "r22": -0.75, "r13": -0.18}, "ions_parts_pm_per_V": {"r33": 0.63, "r51": -0.19, "r22": 0.99, "r13": 0.28}, "refractive_indices_for_light_polarised": {"across c": 1.691, "along c": 1.413}}, "structure": {"cell": {"a": 7.701, "c": 9.199}, "sites": [["Li", "3a", 0, 0, 0], ["C", "9b", 0.105, 0.895, 0.6066], ["O", "9b", 0.1966, 0.8034, 0.606], ["N", "9b", 0.2333, 0.7667, 0.2733], ["H", "9b", 0.1559, 0.8441, 0.2709], ["Cl", "3a", 0, 0, 0.2577]], "relaxed_in": "r²SCAN+rVV10", "starting_structure": "a measured one from the Crystallography Open Database"}, "ground_state": {"method": "r²SCAN+rVV10", "program": "dft", "energy_above_hull_meV_per_atom": 0, "magnetic_order": "none"}, "notes_on_the_results": {"notes": ["The electrons' response keeps r²SCAN's own gap, which is about 5.4 eV on its k-mesh, though a mesh can miss the band edges. The cell is clamped, as above its acoustic resonances, so the part that a piezoelectric strain adds is left out."]}, "run_times": {"this_property": ["r²SCAN DFPT Raman tensors and χ⁽²⁾ with their ground state (14 atoms, 3×3×3 k-mesh, 4×4×4 k-mesh for the density and further k-points of its own for the field's response): 19 s on 16 vCPUs (AMD EPYC).", "r²SCAN+rVV10 finite-difference Γ-point phonons with their ground state (14 atoms, 54 k-points): 33 s on 16 vCPUs (AMD EPYC).", "r²SCAN DFPT permittivity and Born charges with their ground state (14 atoms, 54 k-points, further k-points of its own for the field's response): 9 s on 16 vCPUs (AMD EPYC).", "Together these used 16 vCPU-minutes."]}}